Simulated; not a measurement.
{"material": "amorphous Si₈₀Mg₂₀ oxynitride with 80% N", "family": "silicate glasses and oxynitrides", "design": {"base": "Si", "second": "Mg", "second_percent": 20, "third": null, "third_percent": 0, "fourth": null, "fourth_percent": 0, "nitrogen": 80}, "nominal_atomic_percent": {"Mg": 8.75, "N": 45.0, "O": 11.25, "Si": 35.0}, "method": "One cell of this glass, which learned potentials quenched from the melt and DFT then relaxed. One cell's values scatter about the glass's. Springs kept the hot anions from pairing. So fast a quench leaves more disorder than a real glass has, and the composition may really crystallise or unmix. VASP then calculated the cells in r²SCAN+rVV10 at one k-point, without spin. A cell counts as relaxed if no force is over 0.15 eV/Å. A learned potential proposes how the ions follow a strain or a field, and directions in which it slides are pinned. That can leave one cell's modulus a fifth too high. The moduli are Voigt's averages, an upper bound. Neighbours are counted within 1.32 times the cation's usual distance to its three nearest anions, and their means are over the cations. The mean bond length averages each kind of bond's median. The formation energy is from the elements' crystals and molecules, whose runs had their own cutoff and k-meshes, with no correction. The electrons' responses are plain r²SCAN's. The spectrum is of independent electrons on a finer mesh, with the empty bands raised by HSE06's shift. Tauc's line is fitted where α is 30,000 to 200,000 per cm, and no gap is given where it ends well below the cells' lowest transitions. The index is at 633 nm, from ε∞ in a finite field, with that spectrum's dispersion.", "check_against_measurements": {"summary": "Against measurements on dense films and bulk glasses of oxides and oxynitrides, this method's mean error, and its root-mean-square error in a change, were: density 1% low and 5% (45 cases); Young's modulus 18% low and 21% (29 cases); index 1% high and 3% (34 cases); dielectric constant κ 3% low and 37% (76 cases); Tauc gap 13% low and 23% (31 cases, and 1 with no value). Over amorphous materials of all sorts, they were 1% high and 2% for 50 bond lengths, and 1% high and 13% for 53 coordination numbers. No formation energy or thermal conductivity was compared.", "properties": {"density": {"bar": "met", "least_change_taken_as_resolved": "12%"}, "Young's modulus": {"bar": "missed, with an error in a change of 21% (23% among films), against a bar of 11% and 64% for predicting no change", "least_change_taken_as_resolved": "26%"}, "refractive index": {"bar": "missed, with an error in a change of 4.1% among films, against a bar of 3.5% and 19% for predicting no change", "least_change_taken_as_resolved": "7%"}, "dielectric constant κ": {"bar": "missed, with an error in a change of 37% (45% among films), against a bar of 15% and 90% for predicting no change", "least_change_taken_as_resolved": "45%"}, "Tauc gap": {"bar": "missed, with an error in a change of 23%, against a bar of 9% and 39% for predicting no change", "least_change_taken_as_resolved": "26%"}, "mean bond length": {"bar": "missed, with an error in a change of 2.7% among films, against a bar of 2% and 22% for predicting no change", "least_change_taken_as_resolved": "4%"}, "mean coordination number": {"bar": "missed, with an error in a change of 13% (15% among films), against a bar of 10% and 69% for predicting no change", "least_change_taken_as_resolved": "17%"}}}, "atoms_in_the_cell": {"Mg": 9, "N": 44, "O": 11, "Si": 34}, "density_g_per_cm3": 2.955, "youngs_modulus_gpa": 204.666, "mean_coordination": 4.116, "mean_bond_length_angstrom": 1.823, "formation_energy_ev_per_atom": -1.444, "static_dielectric_constant": 9.532, "refractive_index": 1.937, "tauc_gap_ev": 4.741, "bulk_modulus_gpa": 138.995, "shear_modulus_gpa": 81.567, "electronic_dielectric_constant": 3.655, "hse06_gap_between_levels_at_gamma_ev": 4.097, "failures": [], "structure_from_the_learned_potential": {"cubic_cell_side_angstrom": 10.344, "positions_angstrom": {"Mg": [[5.323, 8.184, 0.371], [4.857, 3.396, 8.299], [7.836, 5.796, 10.27], [7.843, 1.741, 9.3], [3.476, 8.034, 5.003], [1.494, 0.435, 6.874], [9.923, 8.009, 0.645], [6.084, 3.696, 1.965], [5.657, 1.024, 0.773]], "N": [[8.521, 4.95, 8.616], [4.675, 5.31, 1.621], [5.852, 7.71, 2.517], [2.671, 7.042, 6.975], [0.41, 7.278, 4.974], [3.103, 9.603, 6.328], [9.647, 4.941, 3.503], [2.846, 8.909, 3.31], [1.576, 4.958, 5.77], [6.815, 7.291, 9.338], [1.96, 1.118, 2.604], [2.356, 4.874, 0.886], [4.153, 2.657, 1.379], [4.279, 4.638, 6.204], [9.378, 3.683, 6.113], [7.256, 8.506, 7.195], [10.316, 9.52, 6.682], [10.213, 9.712, 3.689], [8.576, 2.664, 3.213], [5.621, 9.474, 4.87], [1.207, 9.04, 1.2], [1.529, 2.387, 7.184], [4.947, 0.041, 2.303], [10.087, 6.156, 0.075], [10.254, 3.562, 1.15], [5.224, 0.894, 6.932], [6.634, 10.246, 9.389], [0.899, 4.452, 8.904], [3.219, 7.564, 0.616], [7.565, 10.021, 2.618], [3.528, 1.137, 4.502], [8.316, 8.559, 4.853], [1.723, 2.141, 10.109], [3.732, 6.313, 4.098], [4.12, 5.341, 8.994], [4.127, 9.13, 8.894], [6.976, 5.396, 6.557], [9.778, 1.968, 9.193], [1.595, 9.007, 8.729], [7.017, 2.838, 7.747], [4.538, 1.674, 9.35], [2.924, 3.767, 3.599], [9.797, 0.821, 1.473], [0.024, 6.884, 7.64]], "O": [[3.164, 0.12, 0.515], [6.005, 5.063, 3.864], [9.155, 8.842, 9.219], [7.681, 4.697, 1.478], [1.289, 6.665, 2.553], [5.104, 7.072, 7.059], [7.303, 1.978, 1.082], [6.275, 2.982, 5.274], [0.767, 2.656, 4.644], [9.202, 7.53, 2.561], [7.619, 0.671, 5.939]], "Si": [[3.301, 1.751, 0.18], [7.164, 9.413, 5.752], [3.11, 4.946, 4.856], [4.359, 0.179, 5.654], [3.412, 0.122, 2.995], [0.714, 10.322, 2.325], [3.001, 8.639, 7.701], [1.112, 6.514, 6.362], [8.037, 4.171, 7.263], [0.104, 1.999, 0.405], [3.613, 5.844, 0.218], [5.891, 4.597, 5.456], [6.654, 6.897, 7.536], [3.412, 4.059, 1.947], [0.887, 2.736, 8.7], [2.314, 2.187, 3.876], [10.022, 8.84, 5.211], [0.033, 8.579, 8.064], [5.076, 6.292, 3.043], [8.279, 1.234, 2.197], [5.072, 0.244, 8.579], [0.8, 3.487, 6.194], [7.467, 8.839, 8.854], [3.963, 5.945, 7.419], [8.7, 8.965, 3.276], [2.241, 7.926, 2.111], [6.592, 1.844, 6.45], [8.992, 4.056, 2.146], [9.488, 3.464, 4.415], [0.789, 4.784, 0.295], [10.308, 6.525, 3.476], [5.928, 9.316, 3.103], [2.534, 9.107, 10.199], [10.014, 5.643, 8.763]]}}, "structure_relaxed_by_dft": {"cubic_cell_side_angstrom": 10.337, "positions_angstrom": {"Mg": [[5.328, 8.135, 0.363], [4.863, 3.394, 8.306], [7.862, 5.81, 10.274], [7.836, 1.741, 9.293], [3.474, 8.03, 5.004], [1.488, 0.436, 6.8], [9.936, 8.005, 0.648], [6.074, 3.682, 1.941], [5.649, 1.021, 0.773]], "N": [[8.516, 4.953, 8.616], [4.671, 5.305, 1.622], [5.847, 7.707, 2.504], [2.678, 7.035, 6.966], [0.399, 7.267, 4.97], [3.103, 9.595, 6.326], [9.629, 4.942, 3.498], [2.859, 8.903, 3.307], [1.574, 4.953, 5.771], [6.816, 7.293, 9.33], [1.945, 1.119, 2.61], [2.354, 4.857, 0.879], [4.156, 2.654, 1.38], [4.278, 4.644, 6.199], [9.368, 3.676, 6.113], [7.261, 8.505, 7.192], [10.305, 9.511, 6.676], [10.198, 9.705, 3.687], [8.556, 2.665, 3.213], [5.612, 9.463, 4.871], [1.222, 9.04, 1.2], [1.544, 2.378, 7.168], [4.953, 0.076, 2.332], [10.091, 6.15, 0.071], [10.238, 3.553, 1.148], [5.22, 0.892, 6.931], [6.636, 10.252, 9.376], [0.898, 4.44, 8.892], [3.219, 7.551, 0.619], [7.552, 10.013, 2.605], [3.517, 1.14, 4.508], [8.296, 8.553, 4.842], [1.72, 2.127, 10.102], [3.728, 6.314, 4.088], [4.138, 5.345, 8.994], [4.119, 9.123, 8.907], [6.979, 5.399, 6.549], [9.775, 1.958, 9.17], [1.597, 8.994, 8.73], [7.004, 2.842, 7.752], [4.532, 1.669, 9.349], [2.918, 3.764, 3.605], [9.777, 0.815, 1.469], [0.028, 6.885, 7.634]], "O": [[3.178, 0.122, 0.538], [6.002, 5.061, 3.861], [9.155, 8.834, 9.224], [7.663, 4.698, 1.472], [1.282, 6.663, 2.543], [5.109, 7.071, 7.067], [7.293, 1.986, 1.077], [6.278, 2.983, 5.277], [0.755, 2.655, 4.638], [9.191, 7.522, 2.546], [7.612, 0.672, 5.937]], "Si": [[3.298, 1.751, 0.185], [7.151, 9.407, 5.749], [3.107, 4.95, 4.854], [4.356, 0.179, 5.65], [3.404, 0.13, 2.986], [0.704, 10.314, 2.32], [2.998, 8.634, 7.697], [1.114, 6.512, 6.354], [8.028, 4.17, 7.266], [0.092, 1.99, 0.397], [3.61, 5.835, 0.225], [5.889, 4.6, 5.455], [6.666, 6.893, 7.535], [3.408, 4.05, 1.953], [0.898, 2.719, 8.685], [2.304, 2.186, 3.879], [9.998, 8.827, 5.209], [0.039, 8.577, 8.062], [5.079, 6.284, 3.04], [8.265, 1.234, 2.199], [5.07, 0.246, 8.576], [0.799, 3.483, 6.191], [7.465, 8.842, 8.851], [3.968, 5.941, 7.415], [8.683, 8.956, 3.265], [2.246, 7.921, 2.113], [6.585, 1.845, 6.457], [8.975, 4.056, 2.14], [9.463, 3.47, 4.413], [0.786, 4.769, 0.295], [10.297, 6.521, 3.471], [5.915, 9.312, 3.101], [2.562, 9.103, 10.187], [10.014, 5.642, 8.751]]}}, "run_times": ["melt and quench on the learned potential PET-MAD-S 1.6 (with VASP's single points, to correct its pressure), 6 runs (98 to 103 atoms): 8,629 to 11,036 s each on 4 vCPUs (AMD EPYC).", "r²SCAN+rVV10 relaxation in VASP, 6 runs (98 to 103 atoms): 197 to 408 s each on 16 vCPUs (AMD EPYC, Intel Xeon).", "r²SCAN response to a field in VASP, 4 runs (98 to 103 atoms): 571 to 985 s each on 16 vCPUs (AMD EPYC).", "r²SCAN+rVV10 force constants in VASP, 4 runs (98 to 103 atoms): 360 to 724 s each on 16 vCPUs (AMD EPYC, Intel Xeon).", "r²SCAN+rVV10 elastic constants in VASP, 6 runs (98 to 103 atoms): 532 to 860 s each on 16 vCPUs (AMD EPYC, Intel Xeon).", "HSE06 levels in VASP, 4 runs (98 to 103 atoms): 72 to 166 s each on 16 vCPUs (AMD EPYC, Intel Xeon).", "r²SCAN optical spectrum in VASP, 4 runs (98 to 103 atoms): 332 to 586 s each on 16 vCPUs (AMD EPYC, Intel Xeon)."]}